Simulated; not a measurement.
{"title": "Diffusion of Cr through RhSi, by Rh vacancies", "series": ["Cr in silicides, on a metal's site", "Guests in RhSi, on the Rh site"], "method": "Plane-wave PAW DFT in our DFT code, in a neutral periodic cell of the ideal crystal, of fixed size, at 0 K, with no zero-point energy or spin–orbit coupling. The learned potential PET-OMat-S 1.0 proposed starting structures, and gives none of the values. r²SCAN relaxed them with quicker settings: a 2×2×2 k-mesh, a smearing of 0.2 eV, coarser grids, larger cores for a host's late metals, and plane waves that fade out around 390 eV. r²SCAN's energies are single points at those structures, on a 6×6×5 mesh (interpolated from a coarser one) with that cutoff at 510 eV and a search for lower electronic and magnetic states, and are extrapolated from a smearing of 0.1 eV to none. PBEsol, RPBE and optB86b-vdW gave single points on the coarse mesh, with spin only where r²SCAN has moments and with those structures stretched to each one's own lattice, and take r²SCAN's correction for the mesh.", "search": "The potential found 17 forms and tried 75 paths between them. r²SCAN then made 23 relaxations, screened the saddles that could matter by single points, and made 23 climbing-image elastic bands, from bent starts. No saddle's vibrations were calculated. The search allows one vacancy, within 5.2 Å of the guest, and at most one host atom on a wrong site, so it leaves out clusters of vacancies. This is diffusion through the perfect lattice, while in a real film grain boundaries are often much faster.", "definitions": "The migration barrier is the highest saddle of the lowest path found on which the guest can travel without end, over the defect's lowest form. The pair has to travel as a whole, so the vacancy must also get round the guest, or leave it and come back. A binding energy is positive where the two attract. The activation energies are the highest saddle over the lone guest on its site, with and without the cost of making the vacancy, and hold at low temperature while few guests are paired. But where a vacancy costs less than the binding energy, most guests on these sites are paired in equilibrium, so the one with equilibrium vacancies counts from the pair, and equals the migration barrier. Clusters aren't allowed for. A guest that prefers another sort of site has to pay that difference too. A removed host atom goes to a reservoir at either of two limits. Each is where the host meets that pure element (face-centred cubic Rh; diamond-cubic Si) or, if that comes first, where the other element's vacancies cost nothing. Each method has its own limits, which are named as in r²SCAN. These are outer bounds, which ignore antisites, the host's other compounds and any that the guest would form. A relaxation volume is by how much the defect would swell the crystal at a fixed shape (which the bulk modulus also assumes), and directions are on the conventional cell's three axes.", "known_errors": "Against measurements, the main method's activation energies with equilibrium vacancies, taken at a pure element's chemical potential or midway between the two and not at these records' narrower limits, were 51% off on average (2.25 eV, and at worst 101% too high, for Mo in MoSi₂) for 10 cases in TiC, ZrC, NbC, NiAl, MoSi₂, TiSi₂, CoSi₂ and TiN, and 9 were too high. That misses our mark for the values. The other functionals erred alike. The cell's size and the search's limits explain a part. The rest, which wasn't tested, is probably that real samples are off stoichiometry, and diffuse by clusters of defects or along boundaries. So diffusion in a real film may be many decades faster. The barrier wasn't checked apart from the other terms. In tests, a final mesh 1.6 times as dense moved 9 barriers by 0.01 eV on average (0.4% of their size, and 0.03 eV at most), and 21 vacancies' formation energies by 0.03 eV on average (1.4% of their size, and 0.13 eV at most). Cells of twice the size moved 14 barriers by 0.09 eV on average (3.0% of their size, and 0.39 eV at most), and 12 vacancies' formation energies by 0.07 eV on average (2.3% of their size, and 0.29 eV at most). VASP in our DFT code's place moved 7 barriers by 0.01 eV on average (0.3% of their size, and 0.02 eV at most), and 4 vacancies' formation energies by 0.01 eV on average (0.3% of their size, and 0.02 eV at most). The search can miss a lower path or form. Of 53 routes that a test searched again, twice as hard and with other potentials, 4 ended with a saddle or a resting form over 0.1 eV lower, and 2 with one that much higher, by up to 23% of the barrier. Binding energies are less sure in proportion. The denser mesh moved 7 of them by 0.03 eV on average (9% of their size, and 0.06 eV at most), and the larger cells moved 10 by 0.04 eV (10%, and 0.14 eV at most).", "doubts": ["Some of these results are doubtful; see the notes after them."], "host": {"name": "RhSi", "structure": "MnP type", "space_group": "Pnma (62)", "r²SCAN lattice constants, Å": [5.545, 3.092, 6.376], "r²SCAN bulk modulus, GPa": 218, "supercell": "96 sites, at least 11.26 Å from their images", "formation energy, eV per atom": {"r²SCAN": -0.85, "PBEsol": -0.89, "RPBE": -0.79, "optB86b-vdW": -0.78}, "r²SCAN mean Bader charges, e": {"Rh": -0.81, "Si": 0.81}, "r²SCAN chemical potentials, in eV from the pure elements'": {"Rh-rich": {"Rh": 0.0, "Si": -1.69}, "Si-rich": {"Rh": -1.69, "Si": 0.0}}}, "values": {"migration barrier, eV": {"r²SCAN": 3.07, "PBEsol": 2.93, "RPBE": 2.66, "optB86b-vdW": 2.78}, "vacancy's formation energy, eV": {"against pure Rh": {"r²SCAN": 2.96, "PBEsol": 2.87, "RPBE": 2.72, "optB86b-vdW": 2.73}, "Rh-rich": {"r²SCAN": 2.96, "PBEsol": 2.87, "RPBE": 2.72, "optB86b-vdW": 2.73}, "Si-rich": {"r²SCAN": 1.27, "PBEsol": 1.1, "RPBE": 1.14, "optB86b-vdW": 1.16}}, "activation energy with equilibrium vacancies, eV": {"Rh-rich": {"r²SCAN": 5.85, "PBEsol": 5.67, "RPBE": 5.24, "optB86b-vdW": 5.37}, "Si-rich": {"r²SCAN": 4.15, "PBEsol": 3.9, "RPBE": 3.66, "optB86b-vdW": 3.8}}, "binding energy of the lowest pair, eV": {"r²SCAN": 0.19, "PBEsol": 0.13, "RPBE": 0.14, "optB86b-vdW": 0.15}, "activation energy at a fixed concentration of vacancies, eV": {"r²SCAN": 2.88, "PBEsol": 2.8, "RPBE": 2.52, "optB86b-vdW": 2.63}, "r²SCAN binding energy of a pair 4.48 Å apart, partly with the quicker settings, eV": 0.05, "the path's highest hop that moves the guest": {"in which": "the guest moves 3.17 Å", "its top over the lowest pair, eV": {"r²SCAN": 2.3, "PBEsol": 2.3, "RPBE": 2.07, "optB86b-vdW": 2.2}}, "directions": "That barrier is for travel along [0 1 0] or any equivalent. A vacancy that goes further than 5.2 Å from the guest wasn't tried, and might open more directions at that barrier.", "migration barrier within the (0 0 1) plane or any equivalent (an upper bound), eV": {"r²SCAN": 3.24, "PBEsol": 3.06, "RPBE": 2.82, "optB86b-vdW": 2.94}, "migration barrier in all three dimensions (an upper bound), eV": {"r²SCAN": 3.43, "PBEsol": 3.63, "RPBE": 3.16, "optB86b-vdW": 3.31}, "agreement": "r²SCAN, PBEsol, RPBE and optB86b-vdW put the migration barrier from 2.66 to 3.07 eV, a spread of 13% of r²SCAN's value."}, "rates": {"about": "Each is log₁₀ of a rate in s⁻¹, as ν exp(−E/kT) with that functional's energy. ν is 3.8 THz, the frequency in a sine-shaped well of the limiting hop's r²SCAN height, length and mass. That leaves out the entropy and the number of equivalent hops, which can add two or more decades, and an error of 0.1 eV is 0.75 decades at 400 °C.", "one pair's passages over the highest saddle": {"100 °C": {"r²SCAN": -28.9, "PBEsol": -27.0, "RPBE": -23.4, "optB86b-vdW": -25.0}, "400 °C": {"r²SCAN": -10.4, "PBEsol": -9.3, "RPBE": -7.3, "optB86b-vdW": -8.2}, "800 °C": {"r²SCAN": -1.9, "PBEsol": -1.2, "RPBE": 0.1, "optB86b-vdW": -0.5}}}, "the lowest form, in r²SCAN": {"form": "The guest is on a site of Rh, 0.02 Å from its centre. Empty site: Rh (4.1 Å from the guest).", "guest's nearest atoms' distances, Å": {"Si": [2.44, 2.47, 2.49, 2.54, 2.56, 2.56], "Rh": [2.76, 2.82, 2.95, 2.95, 3.05, 3.07]}, "guest's Bader charge, e": 0.79, "guest's Bader volume, Å³": 10.6, "guest's moment, μB": 2.84, "relaxation volume, Å³": -3.1, "atoms around the guest (x y z from it, Å)": "Si -1.09 1.52 1.58; Si -1.06 -1.56 1.59; Si -1.83 0.00 -1.69; Si 0.96 0.06 2.35; Si 1.76 -1.59 -0.94; Si 1.77 1.59 -0.93; Rh 2.70 0.00 0.59; Rh -2.76 0.00 0.60; Rh -0.04 -1.49 -2.54; Rh -0.04 1.51 -2.53; Rh -0.02 3.05 0.06; Rh -0.01 -3.07 0.02"}, "the highest saddle, in r²SCAN": {"on a hop in which": "an atom of Rh moves 3.11 Å", "that atom's nearest atoms' distances, Å": {"Si": [2.18, 2.29, 2.63, 2.67], "Rh": [2.73]}, "guest's nearest atoms' distances, Å": {"Si": [2.42, 2.43, 2.43, 2.56, 2.58, 2.62], "Rh": [2.84, 2.96, 2.97, 2.99, 3.09]}, "guest's Bader charge, e": 0.73, "guest's Bader volume, Å³": 11.1, "guest's moment, μB": 2.45, "relaxation volume, Å³": 1.8, "atoms around the guest (x y z from it, Å)": "Si -0.79 -1.46 1.75; Si -1.71 -0.05 -1.72; Si -0.98 1.58 1.57; Si 1.08 0.05 2.32; Si 1.85 -1.53 -0.94; Si 1.84 1.61 -0.94; Rh 2.78 0.06 0.58; Rh -0.04 -2.96 0.05; Rh 0.08 -1.50 -2.56; Rh 0.06 1.55 -2.55; Rh 0.09 3.09 0.02; Rh -2.76 -1.47 0.58"}, "path": {"about": "Energies here are r²SCAN's with the quicker settings, over form A, which is the lowest with the final ones. These hops can be repeated without end, and each round advances the guest by 3.09 Å along [0 1 0] on average.", "forms": {"A": {"energy, eV": 0.0, "form": "The guest is on a site of Rh, 0.02 Å from its centre. Empty site: Rh (4.1 Å from the guest)."}, "B": {"energy, eV": 0.09, "form": "The guest is on a site of Rh, 0.07 Å from its centre. Empty site: Rh (4.2 Å from the guest)."}, "C": {"energy, eV": 0.43, "form": "The guest is on a site of Rh, 0.05 Å from its centre. Empty site: Rh (3.1 Å from the guest)."}, "D": {"energy, eV": 0.16, "form": "The guest is on a site of Rh, 0.05 Å from its centre. Empty site: Rh (4.2 Å from the guest)."}, "E": {"energy, eV": 0.4, "form": "The guest is on a site of Rh, 0.08 Å from its centre. Empty site: Rh (2.8 Å from the guest)."}}, "hops": [{"from": "B", "to": "C", "in which": "an atom of Rh moves 2.76 Å", "top, eV": 2.89}, {"from": "C", "to": "D", "in which": "an atom of Rh moves 2.76 Å", "top, eV": 2.92}, {"from": "D", "to": "E", "in which": "an atom of Rh moves 3.11 Å", "top, eV": 3.08}, {"from": "E", "to": "D", "in which": "an atom of Rh moves 3.11 Å", "top, eV": 3.08}, {"from": "D", "to": "C", "in which": "an atom of Rh moves 2.76 Å", "top, eV": 2.92}, {"from": "C", "to": "C", "in which": "the guest moves 3.17 Å", "top, eV": 2.3}, {"from": "C", "to": "B", "in which": "an atom of Rh moves 2.76 Å", "top, eV": 2.89}]}, "notes_on_the_results": {"doubts": ["A host atom's hop limits the path, and atoms can take wrong sites well under its top. Cycles with two host atoms on wrong sites weren't tried, so the barrier is an upper bound."]}, "run_times": ["r²SCAN relaxation of the perfect supercell, in our DFT code (96 atoms): 36 s on 16 vCPUs (AMD EPYC).", "r²SCAN single points at the full cutoff, on the fine mesh with a search for lower electronic states, and on the coarse mesh, in our DFT code, 13 runs (95 to 96 atoms): 26 to 72 s each on one H100.", "single points in PBEsol, RPBE, optB86b-vdW, in our DFT code, 4 runs (95 to 96 atoms): 10 to 191 s each on one H100.", "relaxations of a reference crystal or molecule in each functional, in our DFT code, 8 runs (1 to 8 atoms): 6 to 96 s each on 8 vCPUs (AMD EPYC, AMD EPYC 9755).", "a search for forms and paths with the learned potential PET-OMat-S 1.0, which only proposes structures (95 atoms): 648 s on 8 vCPUs (AMD EPYC).", "a stretch of the search for the lowest path, which is many r²SCAN relaxations and elastic bands, in our DFT code (95 atoms): 664 s on one H100.", "a search for single sites' forms with the learned potential PET-OMat-S 1.0, which only proposes structures, 2 runs (95 to 96 atoms): 47 to 259 s each on 4 vCPUs (AMD EPYC).", "r²SCAN relaxations of one site, in our DFT code, 2 runs (95 to 96 atoms): 76 to 175 s each on 8 vCPUs (AMD EPYC, AMD EPYC 9755)."]}